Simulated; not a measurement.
{"material": "amorphous SiO₂/largely crystalline HfO₂ with an oxide layer of 75% Li and 25% Y", "family": "dipole layers between amorphous silica and largely crystalline hafnia", "design": {"dopant": "Y", "codopant": "Li", "share": 75}, "added_cations_1e14_per_cm2": {"Li": 5.44, "Y": 1.81}, "method": "Learned potentials made this structure. NEP89 quenched the two films, and PET-MAD relaxed them, and then, with every mass set to 25 u, melted the middle of the stack at 5000 K, held it at 3200 K for 4.5 ps, cooled it to 1400 K in 9 ps and then to 100 K, and relaxed it. r²SCAN at 500 eV (PAW, Γ point, dipole correction) then relaxed it for up to 12 steps, towards 0.12 eV/Å. Atoms tagged 0 stayed where the potentials put them, and those tagged 2 moved as one body. The undoped stacks' and crystalline oxides' values were calculated beforehand in the DFT code, with the same PAW files. A threshold shift is the vacuum step of a blank, which is the same stack with a layer of HfO₂, less this stack's.", "check_against_measurements": "This method missed its check: for six elements, differences between mean shifts were 0.32 V off, where 0.25 was allowed and predicting no change gives 0.44. That supports a large change's direction, and not its size. The other quantities are unchecked. No measured shift was compared for Li. Measured with Y alone, in other stacks: −0.14 V for 0.1 nm of its oxide, and −0.22 V for 0.7 nm (Zheng et al., IEEE Transactions on Electron Devices, 2022).", "limits": "There is no silicon channel, gate metal or fixed charge, and the layer was put at the interface by hand. The potentials have no explicit long-range electrostatics. PET-MAD's energies favour large dipoles more than r²SCAN's do, so it probably exaggerates differences between layers. The slab's free faces can set its gap. The melt's height is fixed by an assumed volume for each oxide, which the added thickness mostly repeats.", "note": "This is one small glass. Its step scatters from glass to glass by 0.6 to 1.2 V, depending on the layer, so only the mean of many is a prediction. A state's shares are as the DFT code divides it among the atoms, and another division would give other shares.", "zero_of_the_shifts": "The blank only adds HfO₂ to HfO₂, which should shift nothing, yet its vacuum step lies 0.26 ± 0.05 V from that of the stack with no layer, for an unknown cause. So the zero of these shifts is unsure by about that much, and those from the blank were mostly more negative than the measured ones.", "threshold_shift_of_all_cells_V": {"mean": -0.751, "standard_error": 0.082, "cells": 127, "mean_from_the_stack_with_no_layer": -0.49}, "r2SCAN": {"vacuum_step_hafnia_less_silica_eV": 0.074, "slab_gap_eV": 3.861, "highest_filled_state_shares": {"O": 0.93, "Si": 0.0, "Hf": 0.03, "Li": 0.01, "Y": 0.03}, "lowest_empty_state_shares": {"O": 0.65, "Si": 0.2, "Hf": 0.02, "Li": 0.05, "Y": 0.08}, "threshold_shift_V": -1.85, "largest_force_left_eV_per_angstrom": 0.252, "dopants": {"Li": {"effective_coordination_number": 3.57, "oxygen_bond_angstrom": 2.006, "share_of_its_oxygens_on_Si": 0.52, "share_of_its_oxygens_on_Hf": 0.62}, "Y": {"effective_coordination_number": 4.24, "oxygen_bond_angstrom": 2.23, "share_of_its_oxygens_on_Si": 0.7, "share_of_its_oxygens_on_Hf": 0.4}}, "Si_O_Si_bridges": 40, "oxygens_on_one_Si": 16, "O_O_bonds": 0}, "structure_from_the_learned_potentials": {"cell_angstrom": [10.5, 10.5, 28.0], "elements": "O O Si O Si Si Si O O O O Si O O O O O O O Si O Si O Si O Si Si O O Si O Si O O O O O Si O O Si O Si Si O O Si O O O O Si Si O O O Si O Si O O O O O O O O Si O Si Si O O O O O Hf O O Hf Hf Hf O O Hf O O O O O Hf O O Hf Hf Hf Hf O O O O O Hf O Hf O O O Hf O O O O O O O Hf Hf Hf Hf Hf O Hf Hf O O O O O O Hf O O Hf O O O Hf O O Hf O O O Li O O O Y Li Li O Li Li O Y Li O", "tags": "10101110010010010110101010010010010000111011101000000100111001110110001011212111111121122221121212111121122121122222111111212111111121111221111111111111111111", "positions_angstrom": [[3.785, 1.699, 9.946], [4.858, 1.587, 7.496], [3.762, 7.542, 9.945], [4.294, 5.002, 6.574], [8.258, 2.908, 12.759], [1.642, 1.282, 12.398], [1.919, 5.04, 15.222], [9.667, 4.363, 5.979], [8.791, 8.791, 8.122], [0.468, 1.076, 11.317], [9.619, 6.216, 7.642], [8.195, 3.984, 6.599], [3.805, 6.065, 10.596], [8.882, 0.385, 5.027], [7.023, 5.058, 6.243], [8.556, 2.175, 11.349], [2.601, 3.229, 5.763], [2.742, 0.098, 12.048], [6.144, 3.818, 9.94], [2.325, 1.642, 5.863], [1.299, 1.154, 13.955], [7.65, 1.052, 5.873], [4.69, 4.476, 12.945], [9.894, 7.629, 8.378], [6.123, 9.924, 12.406], [5.708, 5.776, 6.831], [1.197, 8.036, 6.102], [0.139, 4.78, 11.217], [0.794, 8.129, 7.7], [0.125, 5.529, 6.548], [5.128, 8.468, 10.353], [8.999, 10.402, 8.128], [2.305, 1.253, 7.467], [1.474, 3.652, 15.894], [0.942, 1.291, 5.121], [7.701, 0.554, 7.425], [5.988, 5.991, 8.419], [3.509, 1.893, 8.373], [8.934, 10.163, 12.15], [6.219, 7.148, 12.23], [4.96, 4.799, 14.534], [0.524, 9.231, 5.25], [5.468, 8.539, 12.013], [2.483, 8.923, 12.095], [1.915, 2.964, 12.159], [8.339, 3.732, 8.196], [0.685, 4.035, 12.57], [3.242, 3.494, 8.383], [4.696, 9.592, 6.939], [5.389, 7.23, 6.169], [7.774, 2.646, 5.82], [4.857, 0.524, 6.238], [4.173, 8.086, 6.847], [8.228, 5.6, 10.074], [3.883, 7.493, 8.341], [3.593, 0.827, 5.254], [7.241, 4.661, 9.188], [2.536, 8.443, 10.51], [9.624, 6.051, 10.874], [1.544, 5.079, 7.208], [6.196, 0.616, 5.34], [7.429, 1.901, 13.729], [6.052, 6.018, 14.732], [10.187, 7.235, 9.911], [0.556, 6.672, 5.482], [9.166, 0.386, 9.609], [5.501, 3.63, 15.489], [10.387, 0.167, 5.607], [2.803, 8.039, 5.986], [2.924, 4.26, 6.978], [9.391, 0.784, 11.141], [10.269, 0.291, 7.218], [5.007, 2.778, 19.627], [8.455, 0.99, 20.171], [6.053, 4.498, 21.149], [1.408, 9.188, 15.571], [1.778, 6.245, 22.126], [5.086, 6.221, 19.664], [7.594, 9.896, 18.44], [1.712, 2.837, 18.096], [7.695, 6.214, 13.338], [2.513, 0.246, 15.734], [9.921, 3.176, 13.321], [8.4, 7.945, 20.109], [9.463, 0.996, 21.904], [5.795, 1.392, 17.058], [5.098, 9.764, 19.389], [6.051, 0.998, 21.156], [8.249, 2.746, 22.25], [3.107, 7.996, 22.087], [6.941, 6.251, 20.531], [1.399, 6.34, 16.055], [1.266, 5.079, 13.671], [1.778, 9.742, 22.129], [4.003, 7.982, 20.163], [6.941, 2.747, 20.531], [10.318, 1.999, 15.22], [8.247, 6.24, 22.246], [0.403, 4.829, 18.254], [8.751, 5.771, 14.986], [1.078, 1.388, 16.609], [1.258, 8.391, 12.902], [9.465, 4.497, 21.891], [9.009, 2.756, 16.557], [7.845, 10.051, 13.834], [3.103, 0.994, 22.077], [0.026, 2.738, 21.188], [0.617, 7.698, 18.784], [6.941, 9.748, 20.534], [8.487, 4.58, 20.134], [2.57, 6.222, 20.261], [8.246, 9.742, 22.257], [0.025, 6.244, 21.19], [0.025, 9.742, 21.199], [6.05, 7.998, 21.158], [0.738, 4.491, 22.964], [4.016, 4.506, 20.223], [3.889, 1.024, 20.107], [7.499, 6.782, 16.257], [8.878, 1.185, 18.138], [5.754, 9.853, 17.259], [9.099, 7.957, 16.588], [9.463, 7.996, 21.9], [9.047, 4.203, 18.153], [3.105, 4.498, 22.076], [6.002, 7.9, 16.903], [7.771, 5.78, 17.943], [3.269, 7.716, 18.289], [2.97, 1.252, 18.284], [8.081, 8.136, 14.199], [5.725, 1.665, 15.114], [2.664, 9.727, 20.276], [0.738, 0.996, 22.973], [9.428, 8.545, 18.404], [10.264, 10.263, 18.229], [3.052, 4.482, 18.301], [10.305, 2.45, 18.717], [1.777, 2.743, 22.124], [0.737, 7.991, 22.971], [3.939, 1.209, 14.607], [1.858, 6.278, 18.203], [3.516, 5.346, 15.091], [7.518, 2.792, 18.603], [2.485, 2.784, 20.226], [1.732, 9.426, 18.575], [7.629, 4.342, 12.612], [9.298, 0.35, 15.017], [9.319, 6.708, 12.278], [4.201, 3.9, 10.835], [4.501, 0.41, 11.085], [5.692, 3.05, 17.769], [3.928, 9.678, 16.587], [6.534, 7.622, 9.304], [4.37, 6.326, 12.473], [3.948, 8.335, 12.664], [0.07, 7.819, 14.709], [4.061, 7.779, 16.573], [6.485, 10.243, 15.308]]}, "structure_after_r2SCAN": {"cell_angstrom": [10.5, 10.5, 28.0], "elements": "O O Si O Si Si Si O O O O Si O O O O O O O Si O Si O Si O Si Si O O Si O Si O O O O O Si O O Si O Si Si O O Si O O O O Si Si O O O Si O Si O O O O O O O O Si O Si Si O O O O O Hf O O Hf Hf Hf O O Hf O O O O O Hf O O Hf Hf Hf Hf O O O O O Hf O Hf O O O Hf O O O O O O O Hf Hf Hf Hf Hf O Hf Hf O O O O O O Hf O O Hf O O O Hf O O Hf O O O Li O O O Y Li Li O Li Li O Y Li O", "tags": "10101110010010010110101010010010010000111011101000000100111001110110001011212111111121122221121212111121122121122222111111212111111121111221111111111111111111", "positions_angstrom": [[3.749, 1.692, 9.944], [4.858, 1.587, 7.496], [3.59, 7.572, 9.925], [4.294, 5.002, 6.574], [8.069, 2.893, 12.626], [1.462, 1.256, 12.473], [1.586, 5.175, 15.089], [9.667, 4.363, 5.979], [8.791, 8.791, 8.122], [0.166, 0.841, 11.646], [9.619, 6.216, 7.642], [8.195, 3.984, 6.599], [3.673, 6.081, 10.552], [8.882, 0.385, 5.027], [7.023, 5.058, 6.243], [8.381, 2.115, 11.251], [2.601, 3.229, 5.763], [2.586, 0.114, 12.06], [6.072, 3.793, 9.858], [2.325, 1.642, 5.863], [1.19, 1.273, 14.05], [7.65, 1.052, 5.873], [4.434, 4.447, 12.905], [9.894, 7.629, 8.378], [5.748, 9.929, 12.462], [5.708, 5.776, 6.831], [1.197, 8.036, 6.102], [-0.058, 4.745, 11.107], [0.794, 8.129, 7.7], [0.125, 5.529, 6.548], [4.888, 8.539, 10.374], [8.999, 10.402, 8.128], [2.305, 1.253, 7.467], [1.118, 3.832, 15.827], [0.942, 1.291, 5.121], [7.701, 0.554, 7.425], [5.988, 5.991, 8.419], [3.509, 1.893, 8.373], [8.406, 10.017, 11.89], [6.089, 7.143, 12.027], [4.648, 4.876, 14.484], [0.524, 9.231, 5.25], [5.223, 8.501, 12.013], [2.302, 8.942, 12.105], [1.648, 2.887, 12.049], [8.339, 3.732, 8.196], [0.478, 4.002, 12.462], [3.242, 3.494, 8.383], [4.696, 9.592, 6.939], [5.389, 7.23, 6.169], [7.774, 2.646, 5.82], [4.857, 0.524, 6.238], [4.173, 8.086, 6.847], [8.065, 5.667, 10.037], [3.883, 7.493, 8.341], [3.593, 0.827, 5.254], [7.17, 4.657, 9.128], [2.322, 8.416, 10.526], [9.462, 6.062, 10.867], [1.544, 5.079, 7.208], [6.196, 0.616, 5.34], [7.339, 1.881, 13.661], [5.62, 6.189, 14.504], [10.099, 7.234, 9.932], [0.556, 6.672, 5.482], [9.283, 0.441, 9.562], [5.299, 3.819, 15.504], [10.387, 0.167, 5.607], [2.803, 8.039, 5.986], [2.924, 4.26, 6.978], [9.156, 0.678, 11.132], [10.269, 0.291, 7.218], [4.473, 2.959, 19.441], [7.881, 1.212, 19.99], [5.528, 4.681, 20.94], [1.177, 9.6, 16.003], [1.254, 6.427, 21.917], [4.554, 6.406, 19.471], [7.118, 10.005, 18.32], [1.112, 3.108, 17.912], [7.434, 6.113, 13.327], [2.345, 0.718, 15.893], [9.689, 3.187, 13.216], [7.88, 8.121, 19.94], [8.939, 1.179, 21.695], [5.478, 1.489, 17.016], [4.585, 9.946, 19.175], [5.527, 1.18, 20.947], [7.725, 2.928, 22.041], [2.583, 8.179, 21.878], [6.416, 6.433, 20.322], [1.079, 6.539, 15.842], [1.058, 5.073, 13.512], [1.254, 9.924, 21.92], [3.478, 8.172, 19.965], [6.417, 2.93, 20.322], [9.857, 1.871, 15.045], [7.723, 6.423, 22.037], [-0.132, 5.032, 17.991], [8.095, 5.525, 15.122], [0.513, 1.617, 16.544], [1.086, 8.57, 13.007], [8.941, 4.679, 21.682], [8.414, 2.592, 16.253], [7.504, 9.951, 13.706], [2.579, 1.177, 21.868], [-0.498, 2.921, 20.978], [0.138, 7.889, 18.626], [6.417, 9.931, 20.325], [8.002, 4.742, 19.914], [2.058, 6.418, 20.064], [7.722, 9.925, 22.048], [-0.499, 6.426, 20.981], [-0.499, 9.925, 20.99], [5.526, 8.181, 20.949], [0.214, 4.674, 22.755], [3.51, 4.702, 20.033], [3.382, 1.201, 19.917], [7.062, 6.984, 16.12], [8.295, 1.36, 17.975], [5.358, 9.933, 17.111], [8.71, 8.098, 16.455], [8.939, 8.179, 21.69], [8.476, 4.411, 17.893], [2.581, 4.681, 21.867], [5.504, 7.974, 16.781], [7.288, 6.102, 17.916], [2.77, 7.924, 18.073], [2.589, 1.498, 17.891], [7.619, 8.053, 14.159], [5.624, 1.853, 15.107], [2.143, 9.939, 20.046], [0.214, 1.179, 22.764], [8.943, 8.718, 18.282], [9.694, 10.471, 18.053], [2.532, 4.69, 18.148], [9.674, 2.728, 18.492], [1.253, 2.926, 21.915], [0.212, 8.173, 22.762], [3.816, 1.519, 14.618], [1.374, 6.467, 18.027], [3.197, 5.401, 15.009], [6.968, 3.062, 18.382], [1.942, 2.887, 19.986], [1.249, 9.522, 18.133], [7.368, 4.29, 12.457], [9.233, 0.028, 14.636], [9.092, 6.61, 12.302], [4.145, 3.908, 10.778], [4.362, 0.411, 11.157], [5.117, 3.199, 17.601], [3.664, 9.815, 16.21], [6.405, 7.12, 10.052], [4.017, 6.3, 12.484], [3.72, 8.242, 12.671], [-0.056, 8.449, 14.898], [3.58, 7.95, 16.362], [6.375, 10.404, 15.305]]}, "run_times": ["melt and quench of 2 cells with the learned potential PET-MAD, 64 runs (158 atoms): 1,985 to 5,179 s each on 4 vCPUs (AMD EPYC, Intel Xeon).", "r²SCAN relaxation, 127 runs (158 atoms): 90 to 595 s each on 16 vCPUs (AMD EPYC, Intel Xeon).", "HSE06 single point, 4 runs (158 atoms): 403 to 1,016 s each on 16 vCPUs (AMD EPYC, Intel Xeon)."]}